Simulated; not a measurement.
{"formula": "BaCaZn2Si2", "space_group": "P-3m1", "property": "Bader charges", "method": {"name": "r²SCAN, with Bader's analysis of the density", "program": "our DFT code", "known_error": "In our tests on over 100 crystals, our DFT code's and VASP's mean charges of an element differed by 0.01 e in the median, and by about 0.3 e at most, in perchlorates, where our DFT code's match a calculation with all the electrons."}, "notes": ["A Bader charge is not an oxidation state: in a salt it's usually smaller, and in an alloy it also counts how the atoms share the space.", "Our own script averages the atoms' charges, and gives any maximum of the density on a bond between two like atoms of a non-metal or metalloid to those atoms.", "Electrons between the atoms, as in an electride, count as an atom's unless the density has a maximum there."], "values": {"mean_charges_e": {"Ba": 1.24, "Ca": 1.41, "Zn": -0.18, "Si": -1.14}, "mean_basin_volumes_Å3": {"Ba": 28.2, "Ca": 14.2, "Zn": 20.3, "Si": 29.8}}, "structure": {"cell": {"a": 4.282, "c": 8.975}, "sites": [["Ba", "1a", 0, 0, 0], ["Ca", "1b", 0, 0, 0.5], ["Zn", "2d", "1/3", "2/3", 0.2811], ["Si", "2d", "1/3", "2/3", 0.727]], "relaxed_in": "r²SCAN", "starting_structure": "a calculated one from the Open Quantum Materials Database"}, "ground_state": {"method": "r²SCAN", "program": "our DFT code", "energy_above_hull_meV_per_atom": 1, "magnetic_order": "none"}, "run_times": {"this_property": ["Our DFT code, r²SCAN single point with Bader charges (6 atoms, 882 k-points): 15 s on 4 vCPUs (AMD EPYC)."]}}